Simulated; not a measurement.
{"formula": "Na2U2SiO8F2", "space_group": "I4_1/amd", "property": "electronic permittivity and Born charges", "method": {"name": "HSE06 perturbation theory, with the ions held, on the structure from r²SCAN", "program": "dft", "known_error": "In our tests of HSE06 on 19 crystals without moments, the electronic permittivity was typically 2% from the measured one, and at worst 35% too low, but no tested crystal had Pa or a heavier actinide."}, "notes": ["The indices and the reflectance, at normal incidence, hold well below the gap and above the vibrations, and the polarisability is by Clausius and Mossotti's relation. A single permittivity is a mean over directions, and the single index and the reflectance follow from the mean electronic permittivity. The principal indices are listed lowest first, and the birefringence is their spread.", "Tensors have x along a and y in the plane of a and b, and a Born tensor is that of the atom at its site's listed position, with a row for each direction of the field. An element's sites are numbered in the structure's order.", "The structure's stability wasn't tested in HSE06.", "The values leave out spin–orbit coupling.", "The remaining notes are on the crystal's structure and ground state.", "Where empty 5f levels set the gap, that in r²SCAN can be far narrower than a hybrid functional's, and we haven't tested it against measurement.", "With spin–orbit coupling a gap in r²SCAN is usually too narrow, so it needn't be nearer the real one than the gap without."], "structure": {"origin_choice": 2, "cell": {"a": 6.96, "c": 18.433}, "sites": [["Na", "8c", 0, 0, 0], ["U", "8e", 0, 0.25, 0.2014], ["Si", "4b", 0, 0.25, 0.375], ["O", "16h", 0, 0.0108, 0.7971], ["O", "16h", 0, 0.0732, 0.4324], ["F", "8e", 0, 0.25, 0.0815]], "relaxed_in": "r²SCAN", "starting_structure": "a measured one from the Crystallography Open Database"}, "values": {"electronic_permittivity": 2.73, "refractive_index": 1.65, "principal_refractive_indices": [1.619, 1.668, 1.668], "birefringence": 0.049, "reflectance_below_the_gap": 0.06, "electronic_polarisability_Å3_per_formula_unit": 19.5, "electronic_permittivity_tensor": [[2.78, 0, 0], [0, 2.78, 0], [0, 0, 2.62]], "born_charges_e": [{"site": "Na", "mean": 1.27, "tensor": [[1.54, 0, 0], [0, 1.11, 0.09], [0, 0.24, 1.15]]}, {"site": "U", "mean": 5.1, "tensor": [[6.19, 0, 0], [0, 4.7, 0], [0, 0, 4.41]]}, {"site": "Si", "mean": 3.57, "tensor": [[3.12, 0, 0], [0, 3.12, 0], [0, 0, 4.48]]}, {"site": "O1", "mean": -1.34, "tensor": [[-0.81, 0, 0], [0, -2.53, 0.05], [0, 0.01, -0.67]]}, {"site": "O2", "mean": -2.15, "tensor": [[-0.71, 0, 0], [0, -3.52, 0.31], [0, 0.48, -2.21]]}, {"site": "F", "mean": -1.19, "tensor": [[-0.93, 0, 0], [0, -0.59, 0], [0, 0, -2.04]]}]}, "ground_state": {"method": "r²SCAN", "program": "dft", "energy_above_hull_meV_per_atom": 0, "magnetic_order": "none"}, "run_times": {"this_property": ["HSE06 single point (30 atoms, 9 k-points): 47 s on 16 vCPUs (AMD EPYC).", "HSE06 DFPT permittivity and Born charges with their ground state (30 atoms, 9 k-points): 5.7 min on 16 vCPUs (AMD EPYC).", "Together these used 1.7 vCPU-hours."]}}